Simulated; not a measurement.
{"formula": "Pd2HfIn", "space_group": "Fm-3m", "property": "relaxed structure and ground state", "method": {"name": "PBE", "program": "VASP 6.6.1", "in_general": "The crystal is relaxed with density functional theory in VASP, a plane-wave PAW code, using PBE, a GGA functional, with spin. DFT starts from a learned potential's guess (PET-MAD or PET-OMat) where that lies near the starting structure, and from the starting structure too where the guess goes far. A few collinear magnetic orders are tried wherever a moment survives, and the relaxation keeps the starting symmetry unless such an order lowers it. All this is at 0 K, for perfectly ordered crystals, without zero-point energy, spin–orbit coupling, a Hubbard U or long-range dispersion forces. VASP gives the energies, forces and stresses, and our own optimiser moves the atoms and the cell, with the stress corrected for the finite cutoff."}, "structure": {"cell": {"a": 6.595}, "sites": [["Pd", "8c", 0.25, 0.25, 0.25], ["Hf", "4a", 0, 0, 0], ["In", "4b", 0.5, 0.5, 0.5]], "relaxed_in": "PBE", "starting_structure": "a calculated one from the Materials Cloud three-dimensional crystals database, as copied in the data set Massive Atomic Diversity", "before_relaxation": {"space_group": "Fm-3m", "cell": {"a": 6.502}, "sites": [["Pd", "8c", 0.25, 0.25, 0.25], ["Hf", "4a", 0, 0, 0], ["In", "4b", 0.5, 0.5, 0.5]]}}, "values": {"volume_Å3_per_atom": 17.93, "density_g_per_cm3": 11.72, "formation_energy_eV_per_atom": -0.68, "band_gap_eV": 0.0, "magnetic_order": "none"}, "notes_on_the_results": {"notes": ["Relaxed Pd₂HfIn: space group Fm-3m, 4 atoms in the primitive cell, 17.93 Å³ per atom, 11.72 g/cm³", "Neighbours: Pd has 4 In at 2.86 Å, 4 Hf at 2.86 Å and 6 Pd at 3.30 Å. Hf has 8 Pd at 2.86 Å and 6 In at 3.30 Å. In has 8 Pd at 2.86 Å and 6 Hf at 3.30 Å.", "Formation energy: −0.680 eV per atom, from fcc Pd (space group Fm-3m, ferromagnetic in PBE, unlike the real metal), hcp Hf (space group P6_3/mmc) and tetragonal In (space group I4/mmm).", "Magnetism: no moments. No lower state came from starting with parallel spins.", "Band gap (PBE): none, so it is a metal. The density of states at the Fermi level, averaged over about 0.1 eV, is 0.59 per eV per atom."]}, "run_times": {"this_calculation": ["VASP, PBE single point, 3 runs (4 atoms, light settings): from 21 s (4×4×4 k-mesh, spin-polarised) to 27 s (7×7×7 k-mesh) on 16 vCPUs (AMD EPYC), summing to 70 s.", "The learned potential PET-OMat, finite-difference Hessian to precondition DFT's relaxation, 2 runs (4 atoms): 9 s each on 4 vCPUs (AMD EPYC).", "VASP, PBE relaxation, 2 runs (4 atoms, 2 steps): 31 s (7×7×7 k-mesh) and 45 s (12×12×12 k-mesh) on 16 vCPUs.", "VASP, PBE single point with band energies (4 atoms, 9×9×9 k-mesh, bands at 68 k-points): 29 s on 16 vCPUs (AMD EPYC).", "Together these used 48 vCPU-minutes."]}}